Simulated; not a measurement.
{"film": "amorphous In–Ga–Zn oxide (In:Ga:Zn = 2:3:1)", "defect": "an added H₂ molecule", "series": "H₂ molecules in amorphous In–Ga–Zn oxide (In:Ga:Zn = 2:3:1), from site to site", "method": "Plane-wave PAW DFT in our DFT code, at the one k-point (¼, ¼, ¼) and at the film's own fixed lattice. r²SCAN found the structures, with the middle of a smooth cutoff at 330 eV in the searches and then at 540 eV. HSE06, DD-PBE0 and HISS are single points at those structures, at 510 eV. DD-PBE0 has 1/ε∞ = 0.282 of exact exchange, by the film's calculated ε∞, and HISS is a double range-separated hybrid. An even number of electrons was relaxed without spin, and then tested for a lower magnetic state in r²SCAN, but in the hybrids only at saddles with a narrow gap. \"HSE06, relaxed\" is no single point, but has each structure converged again in HSE06. At each charge DFT relaxed starting structures about the site, and for a full shell that stayed there a learned potential proposed more. The lowest form at the site was taken, which needn't be the lowest in the cell. Where hops were searched, it then settled, step by step, into any lower minimum that it reaches with its electrons kept, either over less than 0.2 eV or, if that minimum is no hop away, by a way no higher than its lowest hop. Values are for the settled form unless they say otherwise. Only intact H₂ was searched, and a split pair may lie lower. Its turning is treated as a harmonic vibration, which is crude in a wide void. A formation energy has the Fermi level at the conduction edge, counts O from ½O₂ and H from ½H₂ at rest, and has Kumagai and Oba's correction for a charge's images. A level (q/q′) is the Fermi level at which those charges tie. Levels are counted from the same method's conduction edge in the perfect cell, with its atoms at rest, so a negative one is in the gap and a positive one in the band. That edge is at Γ, from a 2×2×2 mesh. Electrons that spread over more than a quarter of the atoms are the band's, and give no value. Atoms' shares and charges, lengths and harmonic wavenumbers are r²SCAN's. A free energy adds the ideal gas and three modes for each atom that comes or goes, and no other change in the film's vibrations or edges. To see whether the glass itself had relaxed, each full shell's form was undone, with any missing O put back in the best of up to 25 holes. A form one hop away wasn't, and may include such a gain. It's the end of one of the lowest few hops, and others may end lower. In, Ga and Zn count as bonded to O within 2.65, 2.35 and 2.5 Å, and to H within 2.45, 2.2 and 2.25. A bond to O is broken or made if it passes that by 0.15 Å on both sides. Coordinates are in Å from the O, the vacant site, the H or the middle of two H.", "film's_making": "The film is modelled by 8 cubic, periodic and stoichiometric cells of 174 atoms, with no surface and no hydrogen of their own. A learned potential cooled each from a melt, at 10 K/ps from 1,900 to 700 K, at no pressure. r²SCAN relaxed the cells to zero pressure, though a cube keeps a shear stress of about 1 GPa, and aged them: it put a vacancy (neutral, and +2) or a proton at each O, or a hydride beside each metal atom, relaxed, undid that and relaxed again, and kept any form that was over 0.04 eV lower with no O–O or metal–metal bond. A wider search can still find lower ones. A sputtered or ALD film isn't made so, and its structure may differ.", "known_errors": "At 34 sites r²SCAN's search was repeated with twice the effort and another seed. Of their 60 forms, 49 kept their energy within 0.05 eV. Seven came out lower, by up to 0.4 eV (about 30% of r²SCAN's gap), and four higher, by up to 0.75. Forms in five compositions were relaxed again in cells eight times as large, in r²SCAN at the lower cutoff and with no new search. Some bare vacancies then gave their electrons to the band, and fell by 0.4 to 1.5 eV (30% of r²SCAN's gap or more), so the small cell can hold forms that a film wouldn't. They were all three neutral ones whose filled level lay within 0.3 eV of the conduction edge, three of 13 from there to 0.7, and seven of nine at +1 within 0.6, but none of 13 deeper forms. With electrons kept at the defect, 39 levels moved by 0.05 eV (root mean square; 4% of that gap), and 81 formation energies by 0.06, but 20 others, in which more than five atoms move over 0.5 Å, by 0.18 (15%). At the same structures, 16 r²SCAN levels differed in VASP by 0.04 eV, and 40 formation energies by 0.07 (root mean squares; 3 and 5% of the gap). From each method's conduction edge, 29 levels lay on average 0.57 eV higher in r²SCAN than in the RPA with G₀W₀'s edge, and 0.40 higher in HSE06 (19 and 14% of G₀W₀'s gap). DD-PBE0's and HISS's differed from the RPA's by 2 and 5% of it (root mean squares), though their gaps are 17% wider.", "lab_check": "We found no measured energy of H₂ in such a film, so that is unchecked. In crystalline ZnO, r²SCAN's harmonic H–H stretch was 1.4% under the one that measured lines imply.", "cell": {"atoms": "In24 Ga36 Zn12 O102", "side_Å": 13.13, "film's_density_g/cm³": 5.81}, "site": "cell 6, site 112, an O that was chosen beside its cell's widest void", "cell's_gap_eV": {"r²SCAN": 1.62, "HSE06": 2.73, "DD-PBE0": 3.75, "HISS": 3.71, "HSE06, relaxed": 2.79}, "charges": [{"charge": "0", "starting_structures": "33", "hydrogen_is": "H₂", "hydrogen": [{"nearest_O_Å": 2.419, "other_H_Å": 0.748, "Bader_charge_e": 0.04}, {"nearest_O_Å": 2.712, "other_H_Å": 0.748, "Bader_charge_e": -0.05}], "from_the_chosen_site_Å": 2.73, "film's_change": {"furthest_move": "Ga by 0.04 Å"}, "atoms_within_3.5_Å_xyz": "H 0.05 0.26 -0.26; H -0.05 -0.26 0.26; O 0.98 1.11 -2.33; O 0.94 -1.55 2.43; O -1.89 -2.05 1.40; O -2.43 1.61 1.24; In 2.09 -0.65 -2.31; O 2.21 2.33 -0.17; O 3.16 -0.72 -0.32; O 0.23 -1.62 -2.91; Zn 0.24 0.04 3.34; Zn 2.76 -1.54 1.42", "H's_wavenumbers_cm⁻¹": [4303, 467, 334, 292, 182, 110], "formation_energy_eV": {"r²SCAN": -0.08, "HSE06": 0.0, "DD-PBE0": -0.01, "HISS": -0.02, "HSE06, relaxed": -0.01}, "a_lower_form_one_hop_away": {"hop": "from H₂ to two hydroxyls", "barrier_in_r²SCAN_eV": 2.52, "formation_energy_eV": {"r²SCAN": -0.45, "HSE06": -0.57, "DD-PBE0": -0.6, "HISS": -0.57, "HSE06, relaxed": -0.58}}, "to_add_for_a_free_energy_eV": {"for its H, against 0.05 bar of H₂": {"100 °C": 0.51, "250 °C": 0.68, "400 °C": 0.86}}}], "note_on_the_runs": "A run of rough relaxations has up to four, with the time of all and the steps of the longest.", "run_times": ["rough r²SCAN relaxations of a search, in our DFT code, 11 runs (174 to 176 atoms): 66 to 996 s each on 4 vCPUs (AMD EPYC, Intel Xeon).", "relaxations with a learned potential, and not DFT (176 atoms): 6 s on one shared H100.", "r²SCAN relaxation and single point, in our DFT code, 2 runs (174 to 176 atoms): 164 to 170 s each on 8 vCPUs (AMD EPYC).", "single points in HSE06, DD-PBE0, HISS, with the search for lower states, in our DFT code (176 atoms): 957 s on 16 vCPUs (AMD EPYC).", "HSE06 relaxation and single point, in our DFT code (176 atoms): 813 s on 16 vCPUs (AMD EPYC).", "r²SCAN force constants by finite differences, in our DFT code (176 atoms): 1,012 s on 8 vCPUs (Intel Xeon).", "the molecule H₂ in each method, in our DFT code (2 atoms): 59 s on one H200.", "single points in HSE06, DD-PBE0, HISS, with the search for lower states, in our DFT code (174 atoms): 59 s on one H100.", "HSE06 relaxation and single point, in our DFT code (174 atoms): 30 s on one H100.", "single points in r²SCAN, HSE06, DD-PBE0, HISS, with the search for lower states, in our DFT code (174 atoms): 141 s on one H100.", "single points in HSE06, with the search for lower states, in our DFT code (174 atoms): 43 s on one H100."]}